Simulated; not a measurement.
{"formula": "CsRbPaO4", "space_group": "I4mm", "property": "band gap", "method": {"name": "HSE06, without phonons or spin–orbit coupling", "program": "dft", "known_error": "We have no test on such magnets, and in our tests on 44 magnetic insulators of 3d metals HSE06 missed the measured gap by 0.7 eV on average."}, "notes": ["Whether the gap is direct is judged in the zone of the magnetic cell, which is twice as large as the crystal's primitive cell and folds its bands.", "Spin–orbit coupling, which is left out, may narrow this gap, as it does those of UO₃'s forms by 0.4 to 1.0 eV (Wei et al., 2025).", "Without it, HSE06's gaps for four of those are 0.3 to 1.3 eV wider than the measured ones.", "HSE06 with spin–orbit coupling isn't set up here for magnets.", "The remaining notes are on the crystal's structure and ground state.", "Few compounds of Pa have been made, so a missing competing phase is likelier than usual.", "Without a U, r²SCAN can turn an insulating oxide or halide with moments into a metal.", "r²SCAN can give a metal moments that are too large, or that the real one lacks, and can choose the wrong order."], "caution": "The crystal's structure or ground state is in some doubt; see the notes after the results.", "values": {"band_gap_eV": 0.58, "gap_type": "indirect", "least_direct_gap_eV": 0.84, "band_gap_with_spin_orbit_eV": null, "sizes_of_the_largest_moments_within_atomic_spheres_μB": {"O": 0.33, "Pa": 0.12}}, "structure": {"cell": {"a": 4.457, "c": 14.525}, "sites": [["Cs", "2a", 0, 0, 0], ["Rb", "2a", 0, 0, 0.3064], ["Pa", "2a", 0, 0, 0.6589], ["O", "2a", 0, 0, 0.5205], ["O", "2a", 0, 0, 0.797], ["O", "4b", 0, 0.5, 0.1607]], "relaxed_in": "r²SCAN", "starting_structure": "a calculated one from the Alexandria database"}, "ground_state": {"method": "r²SCAN", "program": "dft", "energy_above_hull_meV_per_atom": 68, "band_gap_eV": 0.0, "band_gap_with_spin_orbit_eV": 0.0, "magnetic_order": "antiferromagnetic", "kind_of_order_is_decided_in_this_method": false}, "notes_on_the_results": {"notes": ["The structure was relaxed as a metal's, since r²SCAN leaves it no gap.", "The remaining notes are on the crystal's structure and ground state.", "The magnetic order is undecided, since the lowest states are too close to rank with confidence.", "Spin–orbit coupling takes the ground state's density of states at the Fermi level from 0.23 to 0.52 per eV per atom. So large a change may come from a sharp peak, and is then unreliable.", "The moments vanish in a run with spin–orbit coupling, so the magnetic order that is given may exist only without it."]}, "run_times": {"this_property": ["HSE06 single point with band energies, 2 runs (14 atoms, 50 k-points, spin-polarised): 4.2 min (bands at 5 k-points) and 6.9 min (bands at 3 k-points) on 16 vCPUs.", "PBEsol+U single point (14 atoms, 16 k-points, spin-polarised): 33 s on 4 vCPUs (Intel Xeon).", "HSE06 single point (14 atoms, 50 k-points, spin-polarised): 2.1 min on 16 vCPUs (AMD EPYC).", "Together these used 3.6 vCPU-hours."]}}